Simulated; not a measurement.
{"formula": "LaCo2Ga5", "space_group": "Immm", "property": "plasma frequency and Fermi velocity", "method": {"name": "r²SCAN", "program": "The DFT code and BoltzTraP2 26.3.1", "known_error": "In our tests on 28 metals, its plasma frequencies missed the measured ones by 13% in the median and were mostly too high, most of all in the magnets Fe and FeSn, at 1.7 and 2.6 times the measured."}, "notes": ["BoltzTraP2 interpolated the bands from 4563 irreducible k-points. The sums over the Fermi surface are at 300 K, without spin–orbit coupling, averaged over magnetic domains. The plasma frequency is Drude's, unscreened. All electrons are taken to have one mean free path λ, which isn't calculated. Correlations that make electrons heavier are left out.", "These are the figures of the magnetic order that is given, and can change much with that order.", "The remaining notes are on the crystal's structure and ground state.", "r²SCAN puts the magnetic metals Cr, Fe and Co too low in energy beside many of their compounds, so one that has been made can seem unstable, most of all where that element is among its competing phases."], "caution": "The crystal's structure or ground state is in some doubt; see the notes after the results.", "values": {"plasma_frequency_eV": 3.15, "rms_fermi_velocity_1e5_m_per_s": 3.58, "resistivity_times_mean_free_path_1e-16_ohm_m2": 19.1, "lowest_plasma_frequency_eV": 2.76, "highest_plasma_frequency_eV": 3.33, "resistivity_times_mean_free_path_along_best_axis_1e-16_ohm_m2": 16.8, "resistivity_times_mean_free_path_along_worst_axis_1e-16_ohm_m2": 23.9}, "structure": {"cell": {"a": 4.007, "b": 6.835, "c": 9.815}, "sites": [["La", "2a", 0, 0, 0], ["Co", "4j", 0.5, 0, 0.2702], ["Ga", "2d", 0.5, 0, 0.5], ["Ga", "8l", 0, 0.1927, 0.3382]], "relaxed_in": "r²SCAN", "starting_structure": "a calculated one, made by putting other elements into a structure from the Materials Project or the Crystallography Open Database and relaxing it with the learned potential PET-OMat"}, "ground_state": {"method": "r²SCAN", "program": "dft", "energy_above_hull_meV_per_atom": 25, "magnetic_order": "antiferromagnetic", "kind_of_order_is_decided_in_this_method": false}, "notes_on_the_results": {"notes": ["The plasma frequency is 3.33 eV along c, 3.32 along a and 2.76 along b, with a root mean square of 3.15. On their own k-mesh, these sums have 0.50 states per eV and atom at the Fermi level.", "The resistivity times λ is 16.8 × 10⁻¹⁶ Ω m² along c, 17.9 along a and 23.9 along b, with a harmonic mean of 19.1.", "The remaining notes are on the crystal's structure and ground state.", "The magnetic order is undecided, since the lowest states are too close to rank with confidence. Only some starts reach its moments, and DFT often gives such a metal moments that the real one lacks, so this one's may not be real."]}, "run_times": {"this_property": ["r²SCAN single point with band energies, 18 runs (16 atoms, 360 k-points, spin-polarised): from 54 s (bands at 86 k-points) to 2.5 min (bands at 570 k-points) on 16 vCPUs (AMD EPYC), summing to 37 min.", "BoltzTraP2, band interpolation and Boltzmann transport, 4 runs (16 atoms, 16 bands): from 6 s (86 irreducible k-points) to 25 s (1,642 irreducible k-points) on 4 vCPUs (AMD EPYC), summing to 48 s.", "BoltzTraP2, band interpolation and Boltzmann transport (16 atoms, 16 bands, 4,563 irreducible k-points): 58 s on 32 vCPUs (AMD EPYC).", "Together these used 11 vCPU-hours."]}}